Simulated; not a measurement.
{"formula": "Hf4NiRh", "space_group": "I422", "property": "optical response and colour of a metal", "method": {"name": "r²SCAN", "program": "dft", "known_error": "In our tests on 21 metals, its reflectance near 633 nm missed the measured one by 4 percentage points in the median, but by 19 to 28 in copper, TiN and AuAl₂, and in an earlier test by 38 in VN."}, "notes": ["The spectrum is that of independent particles, without local fields or spin–orbit coupling. The free electrons' damping isn't calculated, but taken as 0.1 eV. The transitions between bands are smeared by 0.1 eV, and their lifetimes, which would smooth peaks and dips, are left out.", "A reflectance is a flat surface's at normal incidence, and the colour is that of its mirror reflection in daylight. They and ε are means over polarisations. The film is free-standing and has that mean ε, and the sunlight is AM1.5G. The sphere is far smaller than the wavelength, and a value for a range is a mean over photon energy.", "The lowest plasmon is taken as the first energy at which ε₁ rises through zero with an ε₂ under 2, or under 5 if that zero is sharp. The strongest peak of energy loss can lie far higher. Over 8 eV ε₁ often grazes zero, so the plasmon can be many eV wide, and another zero could have counted. Its energy hasn't been tested against measurement."], "structure": {"cell": {"a": 6.425, "c": 5.375}, "sites": [["Hf", "8j", 0.3347, 0.8347, 0.25], ["Ni", "2a", 0, 0, 0], ["Rh", "2b", 0, 0, 0.5]], "relaxed_in": "r²SCAN", "starting_structure": "a calculated one from the Alexandria database"}, "values": {"unscreened_plasma_energy_of_free_electrons_eV": 2.67, "least_unscreened_plasma_energy_over_polarisations_eV": 2.58, "polarisation_of_plasmon_and_onset": "none, as they are those of the mean ε", "lowest_plasmon_eV": 16.13, "interband_onset_eV": null, "reflectance_percent": {"450 nm": 54, "550 nm": 57, "633 nm": 59, "650 nm": 60}, "permittivity_at_633_nm": {"ε1": -4.8, "ε2": 20}, "interband_ε2": {"0.5 eV": 82, "0.75 eV": 75, "1 eV": 58, "1.25 eV": 42, "1.5 eV": 32, "2 eV": 20, "3 eV": 13, "5 eV": 8.8}, "plasmonic_quality_−ε1/ε2_at_633_nm": 0.23, "colour_CIELAB": {"L*": 80, "a*": 0, "b*": 3, "C*": 3}, "sunlight_absorbed_by_an_opaque_piece_percent": 37, "daylight_through_a_10_nm_film_percent": 23, "width_of_hyperbolic_range_eV": 0.0, "absorption_of_a_small_sphere_in_water_um2_per_um3": {"400 to 700 nm": 16, "700 to 1350 nm": 4.0}, "mean_interband_ε2_from_800_to_2500_nm": 55}, "ground_state": {"method": "r²SCAN", "program": "dft", "energy_above_hull_meV_per_atom": 35, "magnetic_order": "none"}, "notes_on_the_results": {"notes": ["The free electrons' plasma energy is 2.67 eV (2.6 across c and 2.8 along c). The mean ε₁ first rises through zero at 0.59 eV, but with an ε₂ of 78 that is too damped to count as a plasmon. The lowest zero that is sharp, or has little loss, is the plasmon at 16.13 eV.", "The mean ε₂ of the transitions between bands is already over 1 at 0.3 eV, the lowest energy that is looked at, so no onset is given. A clear window, in which it stays under 1 just above the plasmon, is looked for only where the plasmon lies under 5 eV.", "The absorption of a small sphere of it in water has no strong, clear peak between 0.5 and 5 eV, but rises to 60 μm² per μm³ by 5 eV. The sphere's plasmon needs ε₁ near −3.5 and a small ε₂.", "From 0.81 eV to 1.27 eV, ε₁ is negative for one polarisation and positive for another, and that is the widest of several such stretches. But to count as hyperbolic it has to be larger in size than ε₂ in both, and no such range is 0.05 eV wide. Within that stretch it comes nearest at 1.04 eV, where ε is −20 + 62i across c and 8.1 + 44i along c.", "The remaining notes are on the crystal's structure and ground state.", "The crystal lies 35 meV per atom above another structure of this formula, one from the Materials Project in space group F-43m."]}, "run_times": {"this_property": ["r²SCAN single point with independent-particle optics (6 atoms, 8×8×8 k-mesh, 133 bands, k·p interpolation between the k-points): 69 s on 4 vCPUs (AMD EPYC)."]}}